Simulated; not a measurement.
{"molecule": "GeEt4", "what": "How tetraethylgermane ionises, takes up an electron and breaks into ions, in the gas", "formula": "C8H20Ge", "ligands": {"Et": "ethyl"}, "about": "Each species is calculated as one molecule in vacuum, in its lowest form found. Molecules are chosen to fill series, and some have never been made.", "series": ["The ions of MEt4, in the gas", "The ions of GeEt3X, in the gas", "The ions of GeX4, in the gas", "The ions of GeH₄₋ₙEtₙ, in the gas", "The ions of GeMe₄₋ₙEtₙ, in the gas", "The ions of GeEtₙ, in the gas", "The ions of GeEt₄₋ₙClₙ, in the gas", "Ions by the loss of Et from MEt4, in the gas", "Ions by the loss of Et from GeEt3X, in the gas", "Ions by the loss of X from GeEt3X, in the gas", "Ions by the loss of X from GeX4, in the gas", "Ions by the loss of Et from GeH₄₋ₙEtₙ, in the gas", "Ions by the loss of Et from GeEtₙ, in the gas", "Ions by the loss of Et from GeEt₄₋ₙClₙ, in the gas"], "method": {"program": "PySCF 2.15.1, with density fitting. Our own code converges most of its orbitals, by direct minimisation, moves the atoms, and does some of its sums in a faster order.", "structures": "Relaxed in ωB97X-D3(BJ) and def2-TZVP (def2-SVP on C and H past 12 atoms), with core potentials beyond Kr, and with diffuse s and p functions for an anion. Differences of its forces gave the harmonic vibrations. Hirshfeld's charges and spins rest on spherical, spin-restricted Hartree–Fock atoms in their ground configurations, with fractional fillings.", "search": "A neutral's shapes, conformers and spins were searched with the learned potential OrbMol-v2, and then with DFT. Each ion was relaxed in its likely spins, first in def2-SVP, from the neutral's structure, from forms that the potential proposed and, with up to 8 atoms, from stretched and bent ones. It's the lowest form that any start reached, even if its bonds changed. Other isomers weren't searched for, and may lie lower.", "energies": "Differences of single points on those structures, with all electrons and scalar relativity (X2C), in x2c-TZVPPall with diffuse s, p and d functions (on H, x2c-TZVPall with a diffuse s). Each electronic state is the lowest found in ωB97X-D3(BJ), and the other methods start from it. Open shells are unrestricted, and so is a singlet where that was found to lower it. The main method is ωB97M-V, whose VV10 term is added after convergence, and B2GP-PLYP is a double hybrid. Each species has the spin that is lowest in ωB97M-V, unless all three other functionals put another lower. PBE0, and r²SCAN more so, tend to spread a hole or an extra electron too widely, which makes such ions too stable. An anion counts only if it holds its electron, in ωB97M-V and at its own structure, since the energy of one that doesn't depends on the basis.", "CCSD(T)": "On BHandHLYP's determinant of the same state, in x2c-QZVPPall with diffuse s to f functions (on H, x2c-TZVPPall with diffuse s and p). The empty orbitals are cut to the natural ones with fillings over about 10⁻⁴, and MP2 adds the rest. The valence is correlated, with the outer core of groups 1 to 12 and the filled d shell of groups 13 and 14. It isn't extrapolated to a complete basis.", "shared_terms": "Every method's value includes the same spin–orbit shift, from two-component X2C with Boettger's screening, in a split-valence basis, with 30% exact and 70% non-collinear Slater exchange, whose spin part is scaled where a transition metal's spin would otherwise change. In tests that scaling itself lowered a state by up to 0.14 eV (2% of an ionisation energy), and which states had it isn't recorded. The shift can also miss much of a degenerate level's lowering, which matters most in small radicals of heavy metals. Adiabatic values and thresholds are for 0 K, with the same unscaled zero-point energies. Vertical ones have none. An affinity is positive where the anion lies below the neutral.", "neutrals_whose_search_was_refined_in_PBE0-D3(BJ)_in_dft": ["GeEt4", "GeEt3", "C2H5"]}, "checks_against_measurements": ["On 58 measured vertical ionisation energies of main-group molecules (all closed-shell, and mostly halides, hydrides and organics), ωB97M-V is off by a mean of 0.14 eV (1.3%), which passes the limit of 3% that was set beforehand, as do its trends. It had no case like this one, so this counts as unchecked.", "On 34 measured adiabatic ionisation energies of main-group molecules (mostly small hydrides, halides and alkyls, and none of Ga, In, Sn or Zn), ωB97M-V is off by a mean of 0.16 eV (1.6%), which passes the limit of 3% that was set beforehand, as do its trends. It had no case like this one, so this counts as unchecked.", "On 16 measured thresholds of dissociative ionisation (of halomethanes, three hydrides and three carbonyls), ωB97M-V is off by a mean of 0.25 eV (2.1%), which passes the limit of 3% that was set beforehand, as do its trends. It had no case like this one, so this counts as unchecked.", "Vertical affinities and the other thresholds have no check of their own."], "check_of_the_search": "120 of these molecules, of up to 25 atoms, were drawn at random and calculated again from other starts, with twice the search. Of 63 main-group ones, 59 kept their ionisation energies and adiabatic affinity within 0.05 eV (about 0.5% of an ionisation energy), and in 1 a value changed by over 0.2 eV or only one search found the ion. Of 57 with a transition metal, 54 kept their ionisation energies and adiabatic affinity within 0.05 eV (about 0.5% of an ionisation energy), and in none a value changed by over 0.2 eV or only one search found the ion.", "check_in_a_second_code": "Psi4 1.11 repeated ωB97M-V's single points for 56 small molecules drawn at random, from its own first guess and with no search for the electronic state. Of 99 adiabatic ionisation energies and affinities, 88 agree within 0.02 eV (about 0.2% of an ionisation energy, or 1% of an affinity), and 9 differ by over 0.1 eV. In 8 of those Psi4's total energies are the higher, as they would be if it stopped in a higher state. The median difference is 0.3 meV. ", "ionisation": {"vertical_ionisation_energy": {"eV": {"ωB97M-V": 9.3, "PBE0-D3(BJ)": 8.96, "r²SCAN-D4": 8.71, "B2GP-PLYP-D3(BJ)": 9.21}, "agreement": "They agree on its sign, and span 0.59 eV (6% of ωB97M-V's).", "no_value": {"CCSD(T)": "Its run crashed, or ran out of time or memory."}, "of_which_eV": {"spin–orbit": -0.03}}, "adiabatic_ionisation_energy": {"eV": {"ωB97M-V": 8.33, "PBE0-D3(BJ)": 8.16, "r²SCAN-D4": 8.05, "B2GP-PLYP-D3(BJ)": 8.31}, "agreement": "They agree on its sign, and span 0.28 eV (3% of ωB97M-V's).", "no_value": {"CCSD(T)": "Its run crashed, or ran out of time or memory."}, "of_which_eV": {"zero-point": -0.07, "spin–orbit": 0.0}}, "the_ion's_relaxation_from_the_neutral's_structure_in_ωB97M-V_eV": -0.93, "the_orbital_that_is_emptied_in_ωB97M-V": {"percent_on": {"C 2p": 64, "Ge 4p": 19, "H 1s": 14}, "rms_radius_Å": 2.3, "without_that_electron_it_is_a": "doublet"}}, "attachment": {"notes": ["At the neutral's structure, GeEt4⁻ isn't bound in these calculations, so no vertical affinity is given.", "No form of GeEt4⁻ was found that holds its electron and lies less than 1 eV above GeEt4, in ωB97X-D3(BJ) and without zero-point energy."]}, "breaking": {"a_threshold_is": "The least energy that an electron has to bring, for two parts at rest in their lowest forms. An ion can appear later than that, since no barrier or rate of breaking is calculated, and attachment happens only at the molecule's resonances, which aren't calculated either. A negative threshold means that the step gives out energy. To break a bond into neutrals or an ion pair, an electron usually has to excite the molecule first, which can take several eV more than the energy given. Only the breaks that are listed were calculated, and another, such as one within a ligand or the loss of H2 or HX, may need less.", "breaks": [{"parts": [{"species": "GeEt3", "name": "triethylgermanium", "spins": {"GeEt3": "doublet", "GeEt3⁺": "singlet", "GeEt3⁻": "singlet"}, "in_ωB97M-V_eV": {"adiabatic ionisation energy": 6.02, "adiabatic electron affinity": 1.32}}, {"species": "C2H5", "name": "ethyl radical", "spins": {"C2H5": "doublet", "C2H5⁺": "singlet", "C2H5⁻": "singlet"}, "in_ωB97M-V_eV": {"adiabatic ionisation energy": 7.99, "adiabatic electron affinity": -0.24}}], "thresholds": [{"bond dissociation energy at 0 K": "GeEt4 → GeEt3 + C2H5", "eV": {"ωB97M-V": 3.27, "PBE0-D3(BJ)": 3.14, "r²SCAN-D4": 2.96, "B2GP-PLYP-D3(BJ)": 3.25, "CCSD(T)": 3.34}, "agreement": "They agree on its sign, and span 0.38 eV (12% of ωB97M-V's).", "of_which_eV": {"zero-point": -0.19, "spin–orbit": 0.0}}, {"dissociative ionisation": "e⁻ + GeEt4 → GeEt3⁺ + C2H5 + 2 e⁻", "eV": {"ωB97M-V": 9.29, "PBE0-D3(BJ)": 9.17, "r²SCAN-D4": 9.08, "B2GP-PLYP-D3(BJ)": 9.28, "CCSD(T)": 9.46}, "agreement": "They agree on its sign, and span 0.38 eV (4% of ωB97M-V's).", "of_which_eV": {"zero-point": -0.19, "spin–orbit": 0.0}, "dissociation_energy_of_GeEt4⁺_into_these_in_ωB97M-V_eV": 0.96}, {"dissociative ionisation": "e⁻ + GeEt4 → GeEt3 + C2H5⁺ + 2 e⁻", "eV": {"ωB97M-V": 11.27, "PBE0-D3(BJ)": 11.31, "r²SCAN-D4": 11.24, "B2GP-PLYP-D3(BJ)": 11.34, "CCSD(T)": 11.43}, "agreement": "They agree on its sign, and span 0.19 eV (2% of ωB97M-V's).", "of_which_eV": {"zero-point": -0.15, "spin–orbit": 0.0}, "dissociation_energy_of_GeEt4⁺_into_these_in_ωB97M-V_eV": 2.94}, {"dissociative attachment": "e⁻ + GeEt4 → GeEt3⁻ + C2H5", "eV": {"ωB97M-V": 1.95, "PBE0-D3(BJ)": 1.95, "r²SCAN-D4": 1.72, "B2GP-PLYP-D3(BJ)": 2.0, "CCSD(T)": 1.99}, "agreement": "They agree on its sign, and span 0.28 eV (14% of ωB97M-V's).", "of_which_eV": {"zero-point": -0.28, "spin–orbit": 0.0}}, {"dissociative attachment": "e⁻ + GeEt4 → GeEt3 + C2H5⁻", "eV": {"ωB97M-V": 3.52, "PBE0-D3(BJ)": 3.53, "r²SCAN-D4": 3.4, "B2GP-PLYP-D3(BJ)": 3.59, "CCSD(T)": 3.57}, "agreement": "They agree on its sign, and span 0.19 eV (5% of ωB97M-V's).", "of_which_eV": {"zero-point": -0.23, "spin–orbit": 0.0}}, {"ion pair": "e⁻ + GeEt4 → GeEt3⁺ + C2H5⁻ + e⁻", "eV": {"ωB97M-V": 9.53, "PBE0-D3(BJ)": 9.56, "r²SCAN-D4": 9.52, "B2GP-PLYP-D3(BJ)": 9.62, "CCSD(T)": 9.68}, "agreement": "They agree on its sign, and span 0.16 eV (2% of ωB97M-V's).", "of_which_eV": {"zero-point": -0.23, "spin–orbit": 0.0}}]}], "notes": ["In ωB97M-V the lowest dissociative ionisation here is e⁻ + GeEt4 → GeEt3⁺ + C2H5 + 2 e⁻, at 9.29 eV. It's the lowest in the other methods too.", "In ωB97M-V the lowest dissociative attachment here is e⁻ + GeEt4 → GeEt3⁻ + C2H5, at 1.95 eV. It's the lowest in the other methods too."]}, "structures": [{"species": "GeEt4", "spin": "singlet", "in_ωB97X-D3(BJ)": {"parts": [{"part": "Ge", "count": 1, "Hirshfeld_charge_e": 0.38}, {"part": "Et", "count": 4, "distances_Å": {"Ge–C": 1.96}, "Hirshfeld_charge_e": -0.1}], "angles_degrees": {"C–Ge–C": [109, 110]}, "zero_point_energy_eV": 7.171, "atoms_Å": "Ge 0.000 0.000 0.000; C 0.705 1.483 2.414; C 1.091 0.238 1.611; H -0.346 1.437 2.746; H 0.813 2.400 1.812; H 1.328 1.608 3.316; H 0.993 -0.668 2.232; H 2.150 0.286 1.308; C -2.181 -1.257 1.480; C -1.892 -0.115 0.502; H -1.611 -1.138 2.416; H -3.248 -1.313 1.751; H -1.900 -2.233 1.053; H -2.487 -0.233 -0.419; H -2.193 0.853 0.936; C 1.703 1.668 -1.686; C 0.258 1.526 -1.203; H 2.033 0.771 -2.236; H 1.836 2.532 -2.359; H 2.399 1.802 -0.841; H -0.067 2.440 -0.677; H -0.427 1.410 -2.060; C -0.229 -1.896 -2.209; C 0.543 -1.649 -0.910; H -1.313 -1.970 -2.024; H -0.080 -1.073 -2.927; H 0.083 -2.828 -2.709; H 0.405 -2.491 -0.211; H 1.627 -1.594 -1.108"}}, {"species": "GeEt4⁺", "spin": "doublet", "⟨S²⟩_in_ωB97M-V": 0.75, "starts_relaxed": {"by the learned potential": 34, "by DFT": 3}, "in_ωB97X-D3(BJ)": {"parts": [{"part": "Ge", "count": 1, "Hirshfeld_charge_e": 0.5, "Hirshfeld_spin": 0.17}, {"part": "Et", "count": 3, "distances_Å": {"Ge–C": 1.933}, "Hirshfeld_charge_e": 0.06, "Hirshfeld_spin": 0.05}, {"part": "Et", "count": 1, "distances_Å": {"Ge–C": 2.291}, "Hirshfeld_charge_e": 0.34, "Hirshfeld_spin": 0.7}], "angles_degrees": {"C–Ge–C": [98, 101, 117]}, "zero_point_energy_eV": 7.104, "atoms_Å": "Ge 0.000 0.000 0.000; C 0.864 1.248 2.374; C 1.191 0.009 1.522; H -0.173 1.230 2.745; H 1.008 2.185 1.812; H 1.524 1.292 3.254; H 1.054 -0.917 2.101; H 2.234 0.031 1.173; C -2.083 -1.618 1.271; C -1.854 -0.422 0.345; H -1.548 -1.503 2.227; H -3.152 -1.731 1.505; H -1.752 -2.563 0.811; H -2.379 -0.532 -0.617; H -2.253 0.505 0.798; C 1.826 1.356 -1.846; C 0.363 1.275 -1.407; H 2.158 0.429 -2.340; H 1.972 2.175 -2.566; H 2.499 1.544 -0.995; H 0.030 2.239 -0.976; H -0.316 1.076 -2.251; C -0.064 -2.172 -2.207; C 0.723 -1.945 -0.971; H -1.136 -2.320 -2.013; H 0.087 -1.388 -2.963; H 0.308 -3.118 -2.657; H 0.509 -2.562 -0.088; H 1.764 -1.606 -1.063"}}], "run_times": ["ωB97X-D3(BJ) relaxations of a neutral species, with its vibrations, and its single points in four functionals and with spin–orbit coupling, and its ions at that structure, its Hartree–Fock orbitals and its dipole in small fields, in PySCF (29 atoms): 1,295 s on 16 vCPUs (AMD EPYC).", "CCSD(T) in a quadruple-zeta basis, in PySCF (29 atoms): 3,912 s on 60 vCPUs (Intel Xeon).", "CCSD(T) in a quadruple-zeta basis, in PySCF, with no result as it ran out of memory, 2 runs: 313 to 780 s each on 60 vCPUs (AMD EPYC).", "CCSD(T) in a quadruple-zeta basis, in PySCF, with no result as it passed its time limit, 2 runs: 21,604 s each on 60 vCPUs (Intel Xeon).", "search over the ions' shapes, conformers and spins, with the learned potential OrbMol-v2, 3 runs (7 to 29 atoms): 40 to 183 s each on 4 vCPUs (AMD EPYC).", "ωB97X-D3(BJ) relaxations of a cation, with its vibrations, and its single points in four functionals and with spin–orbit coupling, in PySCF (29 atoms): 1,658 s on 16 vCPUs (AMD EPYC).", "ωB97X-D3(BJ) relaxations of an anion, in PySCF (29 atoms): 1,123 s on 16 vCPUs (AMD EPYC).", "ωB97X-D3(BJ) relaxations of a neutral species, with its vibrations, and its single points in four functionals and with spin–orbit coupling, and its ions at that structure, its Hartree–Fock orbitals and its dipole in small fields, in PySCF (22 atoms): 1,439 s on 8 vCPUs (AMD EPYC).", "CCSD(T) in a quadruple-zeta basis, in PySCF, 6 runs (22 atoms): 806 to 8,722 s each on 32 vCPUs (AMD EPYC).", "ωB97X-D3(BJ) relaxations of a cation, with its vibrations, and its single points in four functionals and with spin–orbit coupling, in PySCF (22 atoms): 839 s on 8 vCPUs (Intel Xeon).", "ωB97X-D3(BJ) relaxations of an anion, with its vibrations, and its single points in four functionals and with spin–orbit coupling, in PySCF (22 atoms): 1,018 s on 8 vCPUs (Intel Xeon).", "ωB97X-D3(BJ) relaxations of a neutral species, with its vibrations, and its single points in four functionals and with spin–orbit coupling, and its ions at that structure, its Hartree–Fock orbitals and its dipole in small fields, in PySCF (7 atoms): 108 s on 4 vCPUs (AMD EPYC).", "CCSD(T) in a quadruple-zeta basis, in PySCF, 3 runs (7 atoms): 15 to 39 s each on 4 vCPUs (AMD EPYC).", "ωB97X-D3(BJ) relaxations of a cation, with its vibrations, and its single points in four functionals and with spin–orbit coupling, in PySCF (7 atoms): 83 s on 4 vCPUs (AMD EPYC).", "ωB97X-D3(BJ) relaxations of an anion, with its vibrations, and its single points in four functionals and with spin–orbit coupling, in PySCF (7 atoms): 101 s on 4 vCPUs (Intel Xeon)."]}